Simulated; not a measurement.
{"formula": "Ag", "space_group": "Fm-3m", "property": "the elastic constants, and the bulk, shear and Young's moduli", "method": {"name": "small strains, starting from the crystal as relaxed in BEEF-vdW", "program": "VASP 6.6.1", "run_in": "BEEF-vdW", "as_run": ["VASP strained the relaxed crystal, in BEEF-vdW."], "in_general": "The cell is strained slightly along each independent direction, its atoms are relaxed, and the elastic constants are read from the stresses, in the ground state's own method and magnetic order. The moduli are Hill's means for a dense polycrystal at 0 K. They say how a perfect crystal gives at first, and nothing of when it yields or breaks. Our DFT code, VASP or ABINIT gives the forces and stresses, and our own scripts fit the constants to them. Outside our DFT code they also relax the atoms, and they correct VASP's stress for its cutoff."}, "notes": ["VASP strained the relaxed crystal, in BEEF-vdW."], "structure": {"cell": {"a": 4.212}, "sites": [["Ag", "4a", 0, 0, 0]], "relaxed_in": "BEEF-vdW", "starting_structure": "a measured one from the Crystallography Open Database"}, "values": {"bulk_modulus_in_GPa": 74, "shear_modulus_in_GPa": 24, "Young's_modulus_in_GPa": 64}, "notes_on_the_results": {"notes": ["Elastic constants in GPa (atoms relaxed under strains of about 2%): C₁₁ = 91.0, C₁₂ = 65.6, C₄₄ = 36.1.", "A polycrystal, by Hill's mean: bulk modulus 74.1 GPa, shear modulus 23.8 GPa, Young's modulus 64.4 GPa, Poisson's ratio 0.36."]}, "run_times": {"this_calculation": ["The learned potential PET-OMat, finite-difference Hessian to precondition DFT's relaxation, 2 runs (1 atom): 1 s each on 4 vCPUs (AMD EPYC).", "VASP, BEEF-vdW relaxation in a fixed cell for the elastic constants, 2 runs (1 atom, 27×27×27 k-mesh, 1 step): 83 s to 1.9 min each on 16 vCPUs (AMD EPYC).", "Together these used 52 vCPU-minutes."]}}